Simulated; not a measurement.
{"film": "amorphous Ga–Zn oxide (Ga:Zn = 1:5)", "defect": "an oxygen vacancy", "method": "Plane-wave PAW DFT in VASP 6.6.1, with the potentials In_d, Ga_d_GW, Zn, O and H, at 450 eV, in a periodic amorphous cell of about 72 metal atoms, made self-consistent at the one k-point (¼, ¼, ¼). Each run begins with a rough one in PBEsol, which in a charged cell gives a BRMIX warning, as it starts from neutral atoms. Every run is a single point at a structure that r²SCAN relaxed in our DFT code, in a cell that a learned potential had quenched. A defect's structure is a minimum from a search about one site. It needn't be the lowest there, nor its charge the stable one. The cell has one defect for about 100 O, and a uniform background cancels any charge. Its O are matched to the perfect film's by the least movement, which also names any vacant site, and a distance from the defect is from the nearest of that site and its H. r²SCAN and LAK are meta-GGAs, and HSE06 is a screened hybrid. A quadrupole coupling, as NMR sees it, is C_Q = eQV_zz/h, where V_zz is the largest principal value in size of the electric field gradient at the nucleus, with the atoms at rest and no spin. η is that tensor's asymmetry, from 0 to 1, and near 1 the sign of C_Q means little. Q is 2.85783 for ²H, −25.58 for ¹⁷O, 772 for ¹¹⁵In, 107 for ⁷¹Ga and 122 for ⁶⁷Zn, in mb (Pyykkö, Mol. Phys. 116, 1328, 2018), the last good to 8%. The cores are frozen, so their polarisation is left out. The atoms described are any H, any hydroxyl's O, the nearest metal to any H on metal and, where electrons are trapped, the nearby metal or pair of metals whose spheres gain most s electrons in r²SCAN. Beside an H, those must also match the metals that hold the electrons in our DFT code. If that leaves no O or no metal, the most changed one is added, which is that within 4 Å whose 1s level the defect moves most, up or down. In, Ga and Zn count as bonded to O within 2.65, 2.35 and 2.5 Å, and to H within 2.45, 2.2 and 2.25, and H to O within 1.3.", "film's_making": "The film is modelled by 7 cubic, periodic and stoichiometric cells of 150 atoms, with no surface and no hydrogen of their own. A learned potential cooled each from a melt, at 30 K/ps from 1,900 to 700 K, at no pressure. Most compositions were cooled more slowly, but those like this one then tend to crystallise. 1 more of this film's cells was dropped for beginning to crystallise. r²SCAN relaxed the cells to zero pressure, though a cube keeps a shear stress of about 1 GPa, and aged them: it put a vacancy (neutral, and +2) or a proton at each O, or a hydride beside each metal atom, relaxed, undid that and relaxed again, and kept any form that was over 0.04 eV lower with no O–O or metal–metal bond. A wider search can still find lower ones. A sputtered or ALD film isn't made so, and its structure may differ.", "known_errors": "Against PySCF's r²SCAN with all electrons in 11 small molecules, the gradients at In, Ga and Zn were on average 10 to 12% too small with the usual potentials, and 2 to 4% with semicore ones, which free the next s and p shells. With either they were about 4% too small at O, and 3% too large at H. In four cells of amorphous InGaZnO₄, semicore potentials raised In's by 10%, Ga's by 9% and Zn's by 4%. No value here is corrected for that. In five defects' cells with the usual potentials, a cutoff of 600 eV or four k-points moved an element's in r²SCAN by under 1% on average. No larger cell was tried, and no second code has repeated a film.", "lab_check": "Against seven measured couplings of Zn, Ga and O in crystalline oxides and hydroxides, r²SCAN's median miss was 20%, which misses our bar of 15%, LAK's 20% and HSE06's 18%. r²SCAN's were 20 to 26% too small at three Ga, 43% at the one Zn, and up to 17% too large at three O. With semicore potentials, which we tried afterwards, its median miss was 18%. We found none at In or H, or in a film.", "series": "Quadrupole couplings: oxygen vacancies in amorphous Ga–Zn oxide (Ga:Zn = 1:5)", "cell": {"name": "cell 2, site 108", "atoms_with_no_defect": "Ga12 Zn60 O78", "side_Å": 12.43, "film's_density_g/cm³": 5.27}, "charge": "+2", "metals_about_the_vacant_site_in_the_perfect_film": "Zn4", "atoms_within_4_Å_of_the_defect_or_described_below,_by_their_numbers_in_this_cell,_xyz_in_Å": "the vacant site: 0.00 0.00 0.00; Zn 16: -0.99 -1.86 -0.80; Zn 20: -0.56 -1.38 2.31; O 108: -1.82 -1.85 0.92; Zn 43: -0.66 1.06 -2.50; O 77: -1.43 -0.74 -2.30; O 117: 2.77 0.10 1.63; O 81: 0.30 -3.21 -0.82; Zn 69: 2.67 0.06 -2.14; O 132: 1.19 0.77 -3.14; O 146: 1.05 -2.32 2.38; O 127: -0.89 3.60 0.24; Zn 14: 1.46 -3.34 0.79; O 100: -3.68 0.42 -0.55; Zn 63: -3.62 -0.95 0.73; O 148: -0.32 2.90 -2.49; O 123: 0.73 2.41 2.89; Zn 27: 2.49 1.71 2.46; O 93: 3.56 1.31 -0.94; O 90: 2.81 -1.88 -1.98; Zn 17: -0.79 1.48 3.61; Zn 68: 0.86 3.71 1.18", "nuclei": [{"nucleus": "¹⁷O of atom 117", "is": "the most changed O within 4 Å", "neighbours_(and_how_many_O_each_metal_has)": "Zn at 1.83 Å (3 O), Zn at 1.89 Å (5 O), Zn at 1.94 Å (4 O)", "from_the_defect_Å": 3.22, "in_the_perfect_film": "Zn at 1.90 Å (3 O), Zn at 1.93 Å (3 O), Zn at 1.95 Å (5 O), Zn at 2.04 Å (5 O)", "moved_from_there_Å": 0.17, "in_the_perfect_film_in_r²SCAN": {"C_Q_MHz": -1.91, "η": 0.87}, "C_Q_MHz": {"r²SCAN": 3.6, "LAK": 3.23, "HSE06": 3.74}, "η": {"r²SCAN": 0.63, "LAK": 0.64, "HSE06": 0.62}}, {"nucleus": "⁶⁷Zn of atom 69", "is": "the most changed metal within 4 Å", "neighbours": "O at 1.92, 1.95, 1.95 and 2.18 Å; nearest metal Zn at 2.84 Å", "from_the_defect_Å": 3.42, "in_the_perfect_film": "O at 1.82, 1.92 and 1.93 Å; nearest metal Zn at 2.90 Å", "moved_from_there_Å": 2.51, "in_the_perfect_film_in_r²SCAN": {"C_Q_MHz": 53.8, "η": 0.54}, "C_Q_MHz": {"r²SCAN": 28.4, "LAK": 29.2, "HSE06": 29.0}, "η": {"r²SCAN": 0.09, "LAK": 0.08, "HSE06": 0.09}}], "other_atoms_within_4_Å": {"columns": "the atom (and its neighbours), its distance from the defect in Å, C_Q in MHz in the perfect film in r²SCAN, the same here in r²SCAN, LAK and HSE06, and η here in r²SCAN", "rows": ["Zn 16 (3 O, was 4 O) 2.26 22.2 56.2 57.1 56.6 0.07", "Zn 20 (3 O, was 4 O) 2.75 20.4 55.5 56.4 56.0 0.23", "O 108 (Zn4) 2.75 -1.63 2.26 2.25 2.28 0.32", "Zn 43 (3 O, was 4 O) 2.80 -19.5 43.1 43.7 44.0 0.58", "O 77 (GaZn3) 2.80 -2.34 2.74 2.68 2.81 0.25", "O 81 (Zn4) 3.32 1.60 2.19 2.21 2.19 0.78", "O 132 (Zn4) 3.45 2.11 -2.01 -1.83 -2.09 0.93", "O 146 (Zn4) 3.48 1.54 2.10 2.03 2.16 0.65", "O 127 (Ga2Zn) 3.72 5.32 5.21 4.82 5.40 0.81", "Zn 14 (4 O) 3.73 21.9 20.4 20.7 20.6 0.69", "O 100 (Zn3) 3.74 3.07 3.95 3.60 4.10 0.27", "Zn 63 (4 O) 3.82 22.6 -26.1 -26.3 -27.5 0.75", "O 148 (GaZn2) 3.84 4.92 5.54 5.17 5.70 0.49", "O 123 (Zn4) 3.84 -2.67 -3.01 -2.83 -3.12 0.37", "Zn 27 (3 O) 3.90 51.9 53.6 54.5 54.6 0.35", "O 93 (GaZn2, was GaZn3) 3.91 -2.90 -4.09 -3.87 -4.22 0.85", "O 90 (Zn4) 3.92 1.58 -1.68 -1.59 -1.71 0.87", "Zn 17 (4 O) 3.98 24.8 28.5 29.0 29.1 0.40", "Zn 68 (4 O) 3.99 21.0 16.9 17.2 -17.4 0.96"]}, "run_times": ["r²SCAN ground state, with core levels and field gradients, in VASP, 2 runs (149 to 150 atoms): 464 to 541 s each on 16 vCPUs (AMD EPYC).", "LAK ground state, with core levels and field gradients, in VASP (149 atoms): 433 s on 16 vCPUs (Intel Xeon).", "HSE06 ground state, with core levels and field gradients, in VASP (149 atoms): 2,635 s on 16 vCPUs (Intel Xeon)."]}